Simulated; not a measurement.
{"formula": "Sr2Co(BO3)2", "space_group": "C2/m", "property": "phonon spectrum", "method": {"name": "harmonic phonons by finite displacements in r²SCAN+U", "program": "The DFT code for the forces and phonopy 4.13 for the interpolation, with our own scripts for the force constants and sums", "known_error": "In our tests of r²SCAN on magnetic insulators, mostly with a U, the highest optical frequency at Γ, without any longitudinal shift, was typically 1% from the measured one and at worst 35% (17 crystals), and the entropy, which lacks the spins' part, up to 22% too low (4)."}, "notes": ["The force constants are from frozen waves at 8 distinct wavevectors, on a superlattice that is at least 10 Å across. One 10.5 Å across wasn't run, since it might have passed our limits on one calculation's memory, time or number of runs.", "Its magnetic state has less symmetry than its space group, as has any distortion that comes with it, which can split modes, and where it makes two kinds of one named point, the softer is listed.", "The LO–TO splitting is from Born charges and ε∞ found by perturbation theory with PBEsol+U, on the crystal as relaxed in PBEsol+U, with a U of 3.32 eV on Co, so the longitudinal modes and the highest frequency are less sure than the rest.", "The optical frequencies at Γ are without the shift of the longitudinal modes.", "The sums over the modes are given whether or not the crystal survives to each temperature, and leave out anharmonicity, thermal expansion and the spins' part.", "An instability between the calculated wavevectors could be missed, as could a weak one to a uniform strain.", "The Debye temperature is that of a Debye spectrum with the same mean frequency, and can lie far from the usual one, which rests on the sound waves.", "The dispersion's lines are in the reciprocal axes of the conventional cell, and run from Γ up to the wave that doubles the primitive cell. A point with * is interpolated, which is least sure for the lowest branches, and can make a real mode imaginary. At ζ = 0 the longitudinal modes have their shift for that direction. The moments make some equivalent directions unlike. Each line is only one of those, and its indices don't say which.", "Wavevectors q are in the reciprocal axes of the conventional cell.", "The remaining notes are on the crystal's structure and ground state.", "In our tests on oxides, the gap in r²SCAN with a U missed measured ones by 0.5 eV on average, and was about as often too wide as too narrow.", "r²SCAN+U can choose the wrong magnetic order, or give one to a crystal that really has none."], "caution": "Some of these results are doubtful; see the notes after them.", "structure": {"cell": {"a": 9.06, "b": 5.142, "c": 6.119, "beta": 118.11}, "sites": [["Sr", "4i", 0.2077, 0, 0.6862], ["Co", "2a", 0, 0, 0], ["B", "4i", 0.4407, 0, 0.2377], ["O", "4i", 0.2721, 0, 0.1599], ["O", "8j", 0.0285, 0.269, 0.2752]], "relaxed_in": "r²SCAN+U (U = 2.3 eV on Co)", "starting_structure": "a calculated one from the Open Quantum Materials Database"}, "values": {"has_imaginary_modes": false, "highest_frequency_cm-1": 1372, "optical_frequencies_at_gamma_cm-1": [111, 121, 147, 157, 159, 168, 173, 207, 210, 218, 222, 244, 257, 261, 263, 303, 338, 340, 569, 573, 596, 612, 732, 781, 935, 943, 1179, 1211, 1236, 1257], "highest_longitudinal_frequency_at_gamma_cm-1": 1372, "frequencies_at_zone_boundary_cm-1": {"q = (0, 0, 1/2)": [68, 74, 80, 80, 129, 142, 154, 165, 187, 192, 201, 210, 212, 234, 234, 266, 272, 287, 309, 337, 374, 561, 580, 604, 604, 760, 782, 939, 942, 1190, 1198, 1252, 1254], "q = (1/2, 1/2, 0)": [74, 104, 113, 129, 129, 155, 157, 165, 186, 200, 223, 227, 235, 246, 257, 263, 269, 318, 319, 351, 385, 581, 583, 608, 609, 731, 782, 917, 929, 1204, 1214, 1252, 1349], "q = (1, 0, 1/2)": [84, 94, 108, 127, 148, 160, 162, 180, 190, 194, 194, 211, 258, 259, 265, 282, 284, 290, 313, 321, 367, 565, 572, 622, 633, 746, 774, 924, 933, 1188, 1191, 1275, 1348], "q = (1/2, 1/2, 1/2)": [94, 100, 110, 112, 147, 162, 168, 171, 195, 201, 216, 232, 240, 242, 263, 275, 279, 291, 315, 364, 376, 575, 587, 602, 612, 748, 774, 920, 924, 1204, 1236, 1268, 1291], "q = (1, 0, 0)": [103, 108, 111, 134, 138, 148, 154, 163, 191, 193, 218, 221, 229, 237, 240, 255, 286, 299, 321, 351, 363, 557, 580, 626, 626, 734, 783, 927, 932, 1173, 1208, 1314, 1317]}, "dispersion_cm-1": {"(ζ, 0, 0)": {"ζ = 0": [0, 0, 0, 111, 121, 147, 157, 159, 168, 174, 207, 210, 217, 244, 249, 260, 261, 302, 338, 340, 357, 569, 573, 596, 616, 733, 781, 935, 943, 1179, 1211, 1236, 1371], "ζ = 1/2*": [63, 72, 119, 122, 127, 140, 155, 168, 171, 177, 215, 218, 219, 242, 250, 265, 274, 308, 323, 343, 350, 562, 577, 614, 621, 734, 782, 929, 940, 1176, 1210, 1264, 1354], "ζ = 1": [103, 108, 111, 134, 138, 148, 154, 163, 191, 193, 218, 221, 229, 237, 240, 255, 286, 299, 321, 351, 363, 557, 580, 626, 626, 734, 783, 927, 932, 1173, 1208, 1314, 1317]}, "(0, ζ, 0)": {"ζ = 0": [0, 0, 0, 111, 121, 147, 158, 168, 172, 175, 210, 217, 218, 223, 244, 260, 261, 303, 304, 340, 396, 570, 573, 596, 612, 732, 781, 935, 943, 1179, 1236, 1257, 1328], "ζ = 1/2*": [70, 105, 112, 129, 149, 152, 161, 178, 187, 199, 212, 222, 233, 240, 261, 263, 270, 316, 322, 351, 385, 580, 586, 604, 605, 731, 782, 917, 927, 1205, 1235, 1266, 1320], "ζ = 1": [103, 108, 111, 134, 138, 148, 154, 163, 191, 193, 218, 221, 229, 237, 240, 255, 286, 299, 321, 351, 363, 557, 580, 626, 626, 734, 783, 927, 932, 1173, 1208, 1314, 1317]}, "(0, 0, ζ)": {"ζ = 0": [0, 0, 0, 111, 121, 147, 158, 168, 170, 201, 207, 210, 217, 227, 244, 259, 261, 276, 338, 340, 368, 569, 573, 596, 613, 760, 781, 935, 943, 1179, 1211, 1236, 1268], "ζ = 1/4*": [38, 39, 79, 106, 109, 142, 155, 174, 181, 194, 204, 214, 216, 219, 247, 262, 266, 276, 328, 340, 370, 564, 578, 598, 610, 760, 782, 937, 943, 1183, 1206, 1241, 1264], "ζ = 1/2": [68, 74, 80, 80, 129, 142, 154, 165, 187, 192, 201, 210, 212, 234, 234, 266, 272, 287, 309, 337, 374, 561, 580, 604, 604, 760, 782, 939, 942, 1190, 1198, 1252, 1254]}}, "density_of_states": {"bin_width_cm-1": 100, "percent_of_modes": [6, 23, 24, 10, 0, 7, 6, 6, 0, 6, 0, 2, 8, 2]}, "mean_frequency_cm-1": 460, "mean_frequency_by_element_cm-1": {"Sr": 141, "Co": 199, "B": 895, "O": 465}, "debye_temperature_of_the_mean_frequency_K": 883, "widest_gap_cm-1": 230, "branch_groups": [{"branches": 21, "range_cm-1": [0, 396], "kinetic_energy_percent": {"O": 52, "Sr": 29, "Co": 14}}, {"branches": 2, "range_cm-1": [557, 588], "kinetic_energy_percent": {"O": 90}}, {"branches": 2, "range_cm-1": [596, 633], "kinetic_energy_percent": {"O": 91}}, {"branches": 1, "range_cm-1": [731, 762], "kinetic_energy_percent": {"B": 80, "O": 20}}, {"branches": 1, "range_cm-1": [774, 783], "kinetic_energy_percent": {"B": 79, "O": 21}}, {"branches": 2, "range_cm-1": [916, 943], "kinetic_energy_percent": {"O": 99}}, {"branches": 4, "range_cm-1": [1173, 1372], "kinetic_energy_percent": {"B": 74, "O": 26}}], "zero_point_energy_meV_per_atom": 85.6, "vibrational_free_energy_meV_per_atom": {"50 K": 85, "100 K": 84, "200 K": 75, "298 K": 59, "600 K": -23, "1000 K": -183}, "vibrational_entropy_J_per_K_mol_atoms": {"50 K": 1.1, "100 K": 4.8, "200 K": 12.5, "298 K": 18.7, "600 K": 32.4, "1000 K": 44.1}, "isochoric_heat_capacity_J_per_K_mol_atoms": {"50 K": 2.8, "100 K": 8.1, "200 K": 14.0, "298 K": 17.2, "600 K": 21.7, "1000 K": 23.6}, "isochoric_specific_heat_at_298_K_J_per_g_K": 0.537, "mean_on_site_force_constant_N_per_m": {"Sr": 121, "Co": 164, "B": 606, "O": 294}, "rms_displacement_along_one_axis_at_298_K_Å": {"Sr": 0.082, "Co": 0.077, "B": 0.074, "O": 0.089}, "rms_displacement_along_one_axis_at_0_K_Å": {"Sr": 0.04, "Co": 0.041, "B": 0.052, "O": 0.058}, "rms_displacement_by_axis_at_298_K_Å": {"Sr": {"a": 0.072, "b": 0.081, "c": 0.09}, "Co": {"a": 0.082, "b": 0.068, "c": 0.076}, "B": {"a": 0.072, "b": 0.07, "c": 0.079}, "O": {"a": 0.082, "b": 0.079, "c": 0.105}}}, "ground_state": {"method": "r²SCAN+U", "program": "dft", "energy_above_hull_meV_per_atom": 0, "magnetic_order": "antiferromagnetic"}, "notes_on_the_results": {"notes": ["The zone's boundary is listed only where a wave doubles the cell. The softest mode there has 45% of its kinetic energy on Sr, 28% on O and 22% on Co. O moves furthest.", "The forces are those of its calculated antiferromagnetic order at 0 K.", "Its d or f orbitals are ordered, and how its modes split depends on which of their states the search found."]}, "run_times": {"this_property": ["r²SCAN+U single point, 163 runs (spin-polarised): from 12 s (22 atoms, 48 k-points) to 95 s (44 atoms, 24 k-points) on 16 vCPUs, summing to 86 min.", "PBEsol+U single point, 3 runs (22 atoms, spin-polarised): from 11 s (48 k-points) to 27 s (160 k-points) on 16 vCPUs (AMD EPYC), summing to 49 s.", "PBEsol+U single point, 2 runs (22 atoms, 24 k-points, spin-polarised, light settings): 19 to 20 s each on 4 vCPUs (AMD EPYC).", "PBEsol+U search for the lowest filling of the orbitals, 2 runs (22 atoms, 12 k-points, spin-polarised, light settings): 21 s to 1.8 min each on 4 vCPUs (AMD EPYC).", "PBEsol+U relaxation (22 atoms, 48 k-points, spin-polarised, 7 steps): 26 s on 16 vCPUs (AMD EPYC).", "PBEsol+U single point with band energies, 2 runs (22 atoms, 160 k-points, spin-polarised): 18 s (bands at 15 k-points) and 34 s (bands at 144 k-points) on 16 vCPUs (AMD EPYC).", "PBEsol+U DFPT permittivity and Born charges with their ground state (22 atoms, 64 k-points, 64-point k-mesh for the field's response in a reduced basis, spin-polarised): 3.3 min on 16 vCPUs (AMD EPYC).", "phonopy, phonon spectrum and thermal properties from given force constants (11 atoms): 7 s on 4 vCPUs (AMD EPYC).", "phonopy, phonon density of states from given force constants (11 atoms): 4 s on 4 vCPUs (AMD EPYC).", "phonopy, phonon dispersion from given force constants (11 atoms): 2 s on 4 vCPUs (AMD EPYC).", "Together these used 24 vCPU-hours."]}}